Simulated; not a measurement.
{"formula": "RbAgCu2Cl4", "space_group": "I222", "property": "band gap under pressure", "method": {"name": "r²SCAN+rVV10, from cells of slightly less and more volume with the shape and atoms relaxed, at 0 K", "program": "dft", "known_error": "In our tests of r²SCAN on nine mostly stiff crystals without moments, the gap's dE/d ln V was on average 1.0 eV from the measured one and its dE/dP 7 meV per GPa, though a soft crystal's error per GPa can be many times that."}, "notes": ["The remaining notes are on the crystal's structure and ground state.", "r²SCAN binds monovalent Cu in halides too weakly against divalent Cu and the metal, by 0.3 to 0.5 eV for each Cu atom in our tests against measurement. So it makes the real CuCl, CuBr and CuI unstable, and halides with less Cu too stable.", "r²SCAN+rVV10 puts Cu's and Ag's filled d levels too high, so such a compound's gap is typically 1 to 2 eV too narrow, and can close."], "caution": "Some of these results are doubtful; see the notes after them.", "structure": {"cell": {"a": 6.64, "b": 7.596, "c": 7.908}, "sites": [["Rb", "2a", 0, 0, 0], ["Ag", "2c", 0, 0, 0.5], ["Cu", "4j", 0, 0.5, 0.1637], ["Cl", "8k", 0.2465, 0.3214, 0.8152]], "relaxed_in": "r²SCAN+rVV10", "starting_structure": "a calculated one from the Alexandria database"}, "values": {"gap_slope_with_pressure_meV_per_GPa": -55.2, "gap_slope_with_log_volume_eV": 0.96, "least_direct_gap_slope_with_log_volume_eV": -0.61, "hydrostatic_bulk_modulus_GPa": 17.4}, "ground_state": {"method": "r²SCAN+rVV10", "program": "dft", "energy_above_hull_meV_per_atom": 43, "band_gap_eV": 2.11, "magnetic_order": "none"}, "notes_on_the_results": {"notes": ["With 2% less and more volume (steps of 0.02 in ln V), and the shape and atoms relaxed, the pressure changes by +0.37 and −0.32 GPa, which is a bulk modulus of 17.4 GPa. Each 1% of volume changes a by 0.08%, b by 0.36% and c by 0.56%.", "The r²SCAN+rVV10 gap changes by −20 meV when squeezed and by +19 meV when stretched, so dE/d ln V is 0.96 eV and dE/dP is −55.2 meV per GPa.", "The least direct gap changes by +12 meV when squeezed and by −12 meV when stretched, so its dE/d ln V is −0.61 eV and its dE/dP is 35.2 meV per GPa.", "A slope of under 1 eV in the volume is within the method's error, so even its sign is unsure."]}, "run_times": {"this_property": ["r²SCAN+rVV10 relaxation in a fixed cell, 6 runs (8 atoms, 192 k-points): from 9 s (1 step) to 24 s (4 steps) on 16 vCPUs (Intel Xeon), summing to 97 s.", "r²SCAN+rVV10 single point with band energies, 3 runs (8 atoms, 45 k-points): from 16 s to 32 s (both of those: bands at 37 k-points) on 4 vCPUs (Intel Xeon), summing to 65 s.", "Together these used 30 vCPU-minutes."]}}